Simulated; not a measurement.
{"formula": "CdIn2S4", "space_group": "Fd-3m", "property": "relaxed structure and ground state", "method": {"name": "LAK", "program": "VASP 6.6.1", "in_general": "The crystal is relaxed with density functional theory in VASP, a plane-wave PAW code, using LAK, a meta-GGA functional, with spin. DFT starts from a learned potential's guess (PET-MAD or PET-OMat) where that lies near the starting structure, and from the starting structure too where the guess goes far. A few collinear magnetic orders are tried wherever a moment survives, and the relaxation keeps the starting symmetry unless such an order lowers it. All this is at 0 K, for perfectly ordered crystals, without zero-point energy, spin–orbit coupling, a Hubbard U or long-range dispersion forces. VASP gives the energies, forces and stresses, and our own optimiser moves the atoms and the cell, with the stress corrected for the finite cutoff.", "caveats": ["It is calculated as a normal spinel, with all the Cd on the tetrahedral sites. Real samples can be partly inverted."]}, "values": {"volume_Å3_per_atom": 24.03, "density_g_per_cm3": 4.64, "formation_energy_eV_per_atom": -0.902, "band_gap_eV": 2.04, "least_direct_gap_eV": 2.13, "magnetic_order": "none"}, "structure": {"origin_choice": 2, "cell": {"a": 11.04}, "sites": [["Cd", "8a", 0.125, 0.125, 0.125], ["In", "16d", 0.5, 0.5, 0.5], ["S", "32e", 0.2599, 0.2599, 0.2599]], "relaxed_in": "LAK", "starting_structure": "a measured one from the Crystallography Open Database", "before_relaxation": {"space_group": "Fd-3m", "origin_choice": 2, "cell": {"a": 10.797}, "sites": [["Cd", "8a", 0.125, 0.125, 0.125], ["In", "16d", 0.5, 0.5, 0.5], ["S", "32e", 0.261, 0.261, 0.261]]}}, "measured": ["Measured at an unlisted temperature: a = 10.797 Å (Hahn and Klingler, Zeitschrift für anorganische und allgemeine Chemie, 1950; COD 9012323). The relaxed volume is 6.9% larger. In the measured cell, the relaxed fractional coordinates put every atom within 0.03 Å of its measured place."], "notes_on_the_results": {"notes": ["Relaxed CdIn₂S₄: space group Fd-3m, 14 atoms in the primitive cell, 24.03 Å³ per atom, 4.64 g/cm³", "Neighbours: Cd has 4 S at 2.58 Å [CdS₄ tetrahedron]. In has 6 S at 2.65 Å [InS₆ octahedron, angles 85 to 95°]. S has 1 Cd at 2.58 Å and 3 In at 2.65 Å. The shortest In–In distance is 3.90 Å.", "Formation energy: −0.902 eV per atom, from hcp Cd (space group P6_3/mmc), tetragonal In (space group I4/mmm) and orthorhombic S₈ (space group Fddd).", "Magnetism: no moments survive from a start with parallel spins.", "Band gap (LAK): 2.04 eV, indirect, from a point near k = (0.61, 0.61, 0) to Γ. The least direct gap is 2.13 eV, at Γ. Here k is in the reciprocal axes of the conventional cell."]}, "run_times": {"this_calculation": ["VASP, LAK single point, 2 runs (14 atoms): 3.0 min (16 k-points, spin-polarised, light settings) and 3.2 min (4×4×4 k-mesh) on 4 vCPUs (Intel Xeon).", "The learned potential PET-OMat, finite-difference Hessian to precondition DFT's relaxation (14 atoms): 10 s on 4 vCPUs (AMD EPYC).", "VASP, LAK relaxation (14 atoms, 16 k-points, 4 steps): 4.7 min on 4 vCPUs (Intel Xeon).", "VASP, LAK single point with band energies (14 atoms, 3×3×3 k-mesh, bands at 30 k-points): 10 min on 4 vCPUs (Intel Xeon).", "Together these used 86 vCPU-minutes."]}}